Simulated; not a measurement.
{"formula": "PuRhIrGe2", "space_group": "I-4m2", "property": "orbital make-up of the electronic states", "method": {"name": "r²SCAN, with Löwdin's projections of the states", "program": "our DFT code", "known_error": "In our tests on 61 crystals, our DFT code and VASP agreed within 0.05 eV on a centre and 1 point on a share nine times in ten, but another choice of orbitals often changes a share by 10 to 60% of itself, and typically moves a centre by 0.1 eV, or by 0.3 for an early metal's d and 0.7 for a metal's p."}, "notes": ["Our DFT code projects the states on free atoms' orbitals, made orthogonal by Löwdin's method, and our own script averages over energy, so counts and shares are approximate.", "A shell's centre is the mean energy of the middle 80% of its filled states, over all its element's atoms, and its marks are the means around their 10% and 90% points. Its count includes its share of the bonds, so a formally empty shell has one too.", "Energies are from the Fermi level, and states are counted down to −12 eV, or −17 for Pu 6d, Ge 4s and Ge 4p. A shell may have gaps between its marks, so its centre is a mean and needn't be a level. Weight in a distant band can pull a mark far out, and the centre too.", "In reality the 5f states of Pu are much changed by spin–orbit coupling and by correlation, which are left out, so their figures are only a rough guide.", "Densities of states are of both spins, and are converged to about 5%, except beside narrow peaks and in dips. Those at the Fermi level are averaged over about 0.1 eV, so beside a steep edge they take in its tail.", "The rest of the states lies in shells that aren't named, such as most elements' outer s, or in no orbital, as between the atoms. Most metals' empty p shells aren't projected on, so their neighbours' counts and shares take in part of that weight.", "The d shell of Pu is wide enough to take in part of the neighbours' states, so its weight in the filled states and at the Fermi level can be too high.", "These states are calculated without spin–orbit coupling, which would split Ir 5d.", "The remaining notes are on the crystal's structure and ground state.", "A partly filled 5f shell has several states in r²SCAN, and a calculation can end in one that is up to 0.1 eV per atom above the lowest, with another gap and another ranking of the magnetic orders. In our tests, r²SCAN's volumes for metals with moments on plutonium ran from 6% too small to 10% too large.", "The ground state's moments on plutonium are the spins alone, without the orbital moments that spin–orbit coupling brings. The real moments on plutonium, and their order, may be quite different, and in many such metals they vanish.", "DFT can miss strong correlation in the 5f bands of plutonium, so the real states at the Fermi level may be quite different.", "r²SCAN can give a metal moments that are too large, or that the real one lacks, and can choose the wrong order."], "caution": "The crystal's structure or ground state is in some doubt; see the notes after the results.", "structure": {"cell": {"a": 4.135, "c": 10.485}, "sites": [["Pu", "2a", 0, 0, 0], ["Rh", "2c", 0, 0.5, 0.25], ["Ir", "2d", 0, 0.5, 0.75], ["Ge", "4e", 0, 0, 0.376]], "relaxed_in": "r²SCAN", "starting_structure": "a calculated one from the Alexandria database"}, "values": {"filled_shells": {"Pu 6d": {"electrons_per_atom": 2.3, "centre_eV": -3.8, "lower_mark_eV": -10.0, "upper_mark_eV": -0.6}, "Pu 5f": {"electrons_per_atom": 5.4, "centre_eV": -0.91, "lower_mark_eV": -1.8, "upper_mark_eV": -0.2}, "Rh 4d": {"electrons_per_atom": 8.3, "centre_eV": -3.12, "lower_mark_eV": -5.4, "upper_mark_eV": -1.4}, "Ir 5d": {"electrons_per_atom": 8.0, "centre_eV": -3.34, "lower_mark_eV": -5.6, "upper_mark_eV": -1.4}, "Ge 4s": {"electrons_per_atom": 1.2, "centre_eV": -9.73, "lower_mark_eV": -11.1, "upper_mark_eV": -4.7}, "Ge 4p": {"electrons_per_atom": 2.7, "centre_eV": -4.08, "lower_mark_eV": -6.6, "upper_mark_eV": -1.2}}, "states_at_the_fermi_level_per_eV_per_atom": 0.52, "mean_states_per_eV_per_atom_in_ranges_from_the_fermi_level": {"−1.5 to 0 eV": 1.09, "−0.3 to 0 eV": 0.9, "0 to 0.3 eV": 0.37, "0 to 1.5 eV": 0.74}, "shares_at_the_fermi_level_percent": {"Pu 5f": 48, "Pu 6d": 15, "Ge 4p": 12, "Rh 4d": 10, "Ir 5d": 9, "Ge 4s": 2, "the rest": 5}, "states_at_the_fermi_level_per_eV_per_atom_of_its_element": {"Pu 6d": 0.38, "Pu 5f": 1.23, "Rh 4d": 0.25, "Ir 5d": 0.25, "Ge 4s": 0.021, "Ge 4p": 0.16}}, "ground_state": {"method": "r²SCAN", "program": "our DFT code", "energy_above_hull_meV_per_atom": 0, "magnetic_order": "ferromagnetic", "kind_of_order_is_decided_in_this_method": false}, "notes_on_the_results": {"notes": ["Within 1.5 eV of the Fermi level the density of states, per eV and atom and averaged over about 0.1 eV, is highest (2.45) at −1.20 eV. It stays above half of that from −1.33 to −1.02 eV. Within 1.5 eV of the Fermi level it is lowest (0.35) at +0.15 eV.", "The remaining notes are on the crystal's structure and ground state.", "The magnetic order is undecided, since an order that lay near or below parallel spins in rougher runs has no final run on this structure.", "Spin–orbit coupling takes the ground state's density of states at the Fermi level from 0.52 to 0.86 per eV per atom. So large a change may come from a sharp peak, and is then unreliable."]}, "run_times": {"this_property": ["Our DFT code, r²SCAN single point with density of states (10 atoms, 405 k-points, 2,601-point k-mesh for the density of states, spin-polarised): 3.1 min on 16 vCPUs (AMD EPYC)."]}}